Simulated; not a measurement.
{"formula": "Mn4AlGeC2", "space_group": "P-6m2", "property": "altermagnetism and spin splitting", "method": {"name": "r²SCAN", "program": "dft", "known_error": "Its classing of a given order agreed with a second analysis for all 137 antiferromagnets in our tests, and r²SCAN overstated the largest splitting by 40% in the one metal that we set against photoemission (Yang et al., arXiv:2405.12575)."}, "notes": ["The remaining notes are on the crystal's structure and ground state.", "r²SCAN can give a metal moments that are too large, or that the real one lacks, and can choose the wrong order."], "values": {"is_altermagnet": true, "largest_spin_moment_within_a_sphere_μB": 2.26, "wave_type": "g", "mean_splitting_in_the_top_1_eV_of_filled_states_eV": 0.023, "mean_splitting_in_the_bottom_1_eV_of_empty_states_eV": 0.017, "largest_splitting_in_those_filled_states_eV": 0.182, "largest_spin_polarisation_of_a_current_percent": 0, "is_clearly_below_other_sorts_of_order": null, "best_other_order_less_best_altermagnet_meV_per_magnetic_atom": 7.1}, "structure": {"cell": {"a": 2.874, "c": 12.496}, "sites": [["Mn", "2g", 0, 0, 0.3416], ["Mn", "2h", "1/3", "2/3", 0.1681], ["Al", "1a", 0, 0, 0], ["Ge", "1d", "1/3", "2/3", 0.5], ["C", "2i", "2/3", "1/3", 0.2529]], "relaxed_in": "r²SCAN", "starting_structure": "a calculated one, made by putting other elements into a structure from the Materials Project or the Crystallography Open Database and relaxing it with the learned potential PET-OMat"}, "ground_state": {"method": "r²SCAN", "program": "dft", "energy_above_hull_meV_per_atom": 56, "magnetic_order": "antiferromagnetic"}, "notes_on_the_results": {"notes": ["In the calculated order, spins are parallel out to 2.87 Å, and opposed in all of the Mn1–Mn1 pairs at 3.96 Å and in none of the Mn1–Mn2 pairs at 3.96 Å. An element's sites are numbered as they come in the structure. The real crystal's pattern can be another.", "It is an altermagnet, of g-wave type. No translation or inversion takes one spin's atoms to the other's, but a sixfold rotoinversion does. So the two spins' bands are split, with a sign that changes across four surfaces through Γ. Of the orders that were searched, the best that isn't an altermagnet lies 7.1 meV per Mn higher. That compares the best order of each sort on the structure and k-points of the search's rougher runs, and so leaves out what each gains by relaxing. The two oppose about the same shares of the near pairs of spins, so a list of orders by those shares may show them as one. An order that alternates from cell to cell is no altermagnet. For each of the 3 distinct ways to double the cell, the one that is most like this order was also run, with no atom moved from this order's own relaxed structure. The lowest of those, which alternates across the (001) planes, lies 10 meV per Mn higher. The energy that is given for the best other order counts the lowest of the doubled cells too.", "The splittings leave out spin–orbit coupling, and are between each band and the same band of the other spin at its k-point. A mean splitting is over a mesh of 1,009 k-points that is skewed to keep off the planes where symmetry allows no splitting. The largest splitting found in the top 1 eV of the filled states is 0.18 eV, between −1.11 and −0.93 eV from the Fermi level, at a point near k = (0.21, 0.15, 0.23). Bands are paired in order of energy, which understates a splitting where they cross. By its symmetry, a current is unpolarised in every direction. Here k is in the reciprocal axes of the conventional cell."]}, "run_times": {"this_property": ["r²SCAN single point with band energies (8 atoms, 1,156 k-points, bands at 504 k-points, spin-polarised): 29 s on 16 vCPUs (AMD EPYC).", "r²SCAN single point (8 atoms, 784 k-points, spin-polarised): 26 s on 4 vCPUs (AMD EPYC).", "r²SCAN single point, 3 runs (16 atoms, 392 k-points, spin-polarised): 12 to 22 s each on 16 vCPUs (AMD EPYC), summing to 54 s.", "Together these used 24 vCPU-minutes."]}}